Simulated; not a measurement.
{"material": "amorphous Sb₁₇Se₈₃", "family": "infrared chalcogenide glasses", "design": {"base": "Se", "second": "Sb", "second_percent": 17, "third": null, "third_percent": 0, "fourth": null, "fourth_percent": 0}, "nominal_atomic_percent": {"Sb": 17.0, "Se": 83.0}, "method": "One cell of this glass, which learned potentials quenched from the melt and DFT then relaxed. One cell's values scatter about the glass's. The melts were cooled under a load, which was chosen to bring six trial glasses near their measured densities. So fast a quench leaves more disorder than a real glass has, and the composition may really crystallise or unmix. VASP then calculated the cells in r²SCAN+rVV10 at one k-point, without spin. A cell counts as relaxed if no force is over 0.15 eV/Å. A learned potential proposes how the ions follow a strain or a field, and directions in which it slides are pinned. That can leave one cell's modulus a fifth too high. The moduli are Voigt's averages, an upper bound. Neighbours are counted within 0.4 Å of the sum of their covalent radii but not across four-membered rings, and their means are over the atoms. The mean bond length averages each kind of bond's median. The formation energy is from the elements' crystals and molecules, whose runs had their own cutoff and k-meshes, with no correction. The electrons' responses are plain r²SCAN's. The spectrum is of independent electrons on a finer mesh, with the empty bands raised by HSE06's shift. Tauc's line is fitted where α is 100,000 to 400,000 per cm. The index is at 1550 nm, from that spectrum alone. The index leaves out the defects' absorption, below the Tauc gap or under 0.25 eV in r²SCAN. A nearly gapless cell's index can be a fifth from the others'.", "check_against_measurements": {"summary": "Against measurements on chalcogenide films and glasses, this method's mean error, and its root-mean-square error in a change, were: density 3% low and 4% (32 cases, and 1 with no value); Young's modulus 14% low and 20% (32 cases); index 7% high and 11% (18 cases); dielectric constant κ 4% high and 24% (8 cases, and 2 with no value); Tauc gap 22% low and 29% (27 cases). Over amorphous materials of all sorts, they were 1% high and 2% for 50 bond lengths, and 1% high and 13% for 53 coordination numbers. Between like materials the Tauc gap did no better than predicting no change. There were too few cases to judge dielectric constant κ. No formation energy or thermal conductivity was compared.", "properties": {"density": {"bar": "met", "least_change_taken_as_resolved": "10%"}, "Young's modulus": {"bar": "missed, with an error in a change of 20%, against a bar of 13% and 44% for predicting no change", "least_change_taken_as_resolved": "22%"}, "refractive index": {"bar": "missed, with an error in a change of 11%, against a bar of 3.5% and 22% for predicting no change", "least_change_taken_as_resolved": "13%"}, "mean bond length": {"bar": "missed, with an error in a change of 2.7% among films, against a bar of 2% and 22% for predicting no change", "least_change_taken_as_resolved": "4%"}, "mean coordination number": {"bar": "missed, with an error in a change of 13% (15% among films), against a bar of 10% and 69% for predicting no change", "least_change_taken_as_resolved": "17%"}}, "failed": {"Tauc gap, between like materials": "an error in a change of 29%, against a bar of 9% and 24% for predicting no change"}}, "atoms_in_the_cell": {"Sb": 18, "Se": 85}, "density_g_per_cm3": 4.76, "youngs_modulus_gpa": 16.867, "mean_bond_length_angstrom": 2.529, "formation_energy_ev_per_atom": -0.016, "bulk_modulus_gpa": 13.37, "shear_modulus_gpa": 6.539, "failures": [], "structure_from_the_learned_potential": {"cubic_cell_side_angstrom": 14.447, "positions_angstrom": {"Sb": [[5.625, 11.883, 6.665], [5.132, 4.33, 0.757], [5.713, 0.116, 4.615], [7.652, 8.936, 9.996], [9.078, 13.316, 10.911], [11.848, 10.887, 11.792], [8.184, 0.166, 7.244], [13.16, 5.037, 8.468], [6.384, 3.755, 4.454], [13.499, 9.901, 4.772], [13.44, 8.879, 8.483], [9.984, 6.29, 9.797], [13.513, 6.558, 3.162], [5.897, 7.192, 6.739], [2.055, 9.259, 11.836], [11.296, 1.338, 8.925], [10.103, 7.967, 6.393], [11.141, 11.934, 7.536]], "Se": [[11.961, 8.616, 13.184], [13.513, 11.865, 2.986], [8.41, 12.273, 8.528], [6.524, 3.644, 11.853], [10.722, 7.745, 2.686], [6.977, 5.185, 2.39], [1.042, 13.285, 10.705], [11.924, 13.293, 9.818], [12.576, 0.906, 3.659], [1.196, 5.153, 2.246], [9.24, 10.941, 12.133], [2.128, 0.172, 7.166], [14.02, 3.222, 10.253], [12.287, 4.361, 4.4], [3.782, 2.826, 2.433], [2.196, 7.85, 4.959], [4.111, 12.553, 0.863], [13.836, 11.245, 7.0], [12.501, 12.609, 13.827], [2.854, 11.454, 7.876], [4.24, 7.78, 1.769], [6.596, 0.535, 2.027], [8.979, 13.649, 0.365], [3.479, 9.108, 8.26], [7.586, 9.141, 2.75], [1.887, 10.102, 4.568], [3.149, 12.447, 10.016], [3.161, 4.749, 3.642], [12.599, 9.616, 0.801], [1.643, 14.107, 3.62], [14.157, 2.656, 7.025], [5.64, 6.957, 12.809], [5.288, 9.541, 2.914], [9.918, 4.303, 1.358], [7.71, 12.888, 5.105], [6.118, 3.13, 8.535], [6.574, 2.543, 13.92], [5.958, 11.593, 12.379], [5.335, 14.313, 7.58], [2.337, 11.009, 1.092], [8.573, 2.345, 4.719], [3.069, 0.179, 0.605], [14.224, 0.26, 6.932], [8.24, 9.997, 0.65], [7.56, 5.153, 6.306], [9.598, 5.025, 12.06], [6.503, 13.68, 11.561], [10.645, 4.399, 8.121], [13.271, 5.652, 0.671], [2.411, 3.949, 8.998], [0.015, 3.601, 4.885], [7.491, 9.135, 6.38], [0.005, 0.802, 2.321], [2.296, 5.565, 12.52], [10.971, 14.246, 13.405], [7.788, 7.847, 12.428], [11.628, 13.142, 3.446], [12.824, 7.285, 6.376], [10.627, 10.151, 5.087], [1.256, 11.139, 13.457], [4.112, 4.188, 7.48], [2.623, 1.226, 5.102], [5.432, 10.219, 10.538], [0.136, 10.454, 10.571], [0.105, 8.607, 1.482], [1.831, 7.758, 7.314], [13.046, 3.501, 12.399], [0.588, 7.202, 12.533], [9.632, 11.766, 1.497], [10.887, 0.358, 6.546], [1.716, 1.018, 11.433], [11.024, 9.694, 9.054], [3.311, 5.685, 10.454], [12.509, 6.748, 10.384], [10.806, 3.008, 11.927], [9.984, 6.494, 0.73], [4.402, 8.589, 13.997], [8.811, 1.052, 2.683], [5.18, 2.227, 10.44], [6.337, 6.8, 9.273], [12.244, 3.593, 0.921], [9.655, 6.371, 4.321], [8.798, 1.501, 9.698], [3.593, 0.724, 12.784], [4.283, 12.398, 4.45]]}}, "structure_relaxed_by_dft": {"cubic_cell_side_angstrom": 14.591, "positions_angstrom": {"Sb": [[5.849, 12.008, 6.807], [4.991, 4.35, 0.708], [5.948, 0.048, 4.632], [7.732, 8.968, 10.033], [9.067, 13.555, 11.158], [11.986, 10.998, 11.675], [8.217, 0.252, 7.484], [13.408, 5.162, 8.718], [6.498, 3.781, 4.518], [13.483, 9.916, 4.801], [13.604, 8.854, 8.517], [9.87, 5.826, 9.839], [13.907, 6.838, 3.074], [5.966, 7.294, 6.642], [1.8, 9.293, 11.912], [11.344, 1.461, 9.261], [10.137, 8.105, 6.433], [11.31, 12.139, 7.803]], "Se": [[12.04, 8.637, 13.096], [13.539, 11.885, 3.067], [8.628, 12.496, 8.736], [5.541, 4.026, 12.024], [10.937, 7.793, 2.786], [6.913, 5.303, 2.362], [1.122, 13.574, 10.92], [12.214, 13.251, 10.061], [12.876, 0.709, 4.029], [1.18, 5.108, 2.154], [9.377, 11.074, 12.123], [2.333, 0.457, 7.35], [14.183, 3.244, 10.434], [12.398, 4.315, 4.289], [3.849, 2.805, 2.49], [2.272, 8.103, 4.872], [4.065, 12.605, 0.887], [14.01, 11.096, 7.093], [12.758, 12.618, 13.763], [2.874, 11.732, 7.931], [4.436, 7.999, 1.631], [6.695, 0.294, 2.065], [9.198, 13.774, 0.249], [3.464, 9.386, 8.205], [7.781, 9.263, 2.626], [1.739, 10.3, 4.43], [3.134, 12.561, 10.154], [3.471, 5.008, 3.331], [12.553, 9.526, 0.609], [1.784, 14.181, 3.832], [14.276, 2.733, 7.092], [5.52, 7.143, 12.76], [5.477, 9.75, 2.775], [9.36, 4.582, 1.645], [7.946, 13.02, 5.322], [6.296, 3.238, 8.653], [6.707, 3.026, 13.838], [6.087, 11.591, 12.461], [5.564, 14.361, 7.886], [2.239, 11.122, 1.096], [8.712, 2.397, 4.612], [3.137, 0.17, 0.701], [0.002, 0.403, 7.207], [8.497, 10.048, 0.537], [7.672, 5.247, 6.33], [9.545, 4.744, 12.183], [6.494, 13.76, 11.742], [11.016, 4.086, 8.17], [13.311, 5.225, 0.949], [2.548, 3.957, 8.933], [0.009, 3.668, 4.915], [7.555, 9.235, 6.223], [0.124, 0.717, 2.59], [2.239, 5.654, 12.444], [11.264, 14.294, 13.489], [7.762, 7.775, 12.422], [11.718, 13.304, 3.431], [12.824, 7.243, 6.491], [10.724, 10.297, 5.196], [1.15, 11.19, 13.607], [4.274, 4.236, 7.471], [2.799, 1.28, 5.169], [5.562, 10.313, 10.552], [0.009, 10.687, 10.632], [0.03, 8.593, 1.22], [1.869, 7.96, 7.24], [13.309, 3.779, 12.552], [0.375, 7.13, 12.455], [9.796, 11.88, 1.4], [11.105, 0.388, 6.924], [1.883, 1.09, 11.634], [11.198, 9.733, 9.227], [3.175, 5.865, 10.335], [12.247, 6.656, 10.504], [11.102, 2.992, 12.49], [10.19, 6.49, 0.805], [4.415, 8.822, 13.993], [8.865, 1.139, 2.557], [5.242, 2.256, 10.443], [6.146, 7.054, 9.215], [12.243, 3.444, 2.063], [9.759, 6.465, 4.384], [8.819, 1.663, 9.897], [3.711, 0.76, 13.078], [4.475, 12.504, 4.602]]}}, "run_times": ["melt and quench on a learned NEP in LAMMPS, and an anneal on PET-MAD-S 1.6, 6 runs (97 to 104 atoms): 671 to 757 s each on 4 vCPUs (Intel Xeon).", "r²SCAN+rVV10 relaxation in VASP, 6 runs (97 to 104 atoms): 1,001 to 2,641 s each on 16 vCPUs (AMD EPYC).", "r²SCAN response to a field in VASP, with no result: 106 s on 16 vCPUs (AMD EPYC).", "r²SCAN+rVV10 elastic constants in VASP, 6 runs (97 to 104 atoms): 689 to 1,802 s each on 16 vCPUs (AMD EPYC, Intel Xeon).", "HSE06 levels in VASP, 4 runs (97 to 104 atoms): 178 to 283 s each on 16 vCPUs (AMD EPYC).", "r²SCAN optical spectrum in VASP, 4 runs (97 to 104 atoms): 422 to 832 s each on 16 vCPUs (AMD EPYC, Intel Xeon).", "r²SCAN response to a field in VASP, 3 runs (97 to 103 atoms): 1,496 to 2,870 s each on 16 vCPUs (AMD EPYC, Intel Xeon).", "r²SCAN+rVV10 force constants in VASP, 2 runs (97 to 103 atoms): 757 to 1,055 s each on 16 vCPUs (AMD EPYC).", "r²SCAN+rVV10 force constants in VASP, with no result: 399 s on 16 vCPUs (AMD EPYC)."]}